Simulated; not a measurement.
{"fragment": "SiH3CH3", "formula": "SiCH6", "covered_by": "Si*, 20 in the cell, or 12.6 a nm²", "face": "MnP-type RhSi(011)", "about": "Part of a network of reactions for the thermal atomic layer deposition of RhSi on itself. The slab was cut from the crystal at rev-vdW-DF2's lattice (a = 5.570, b = 3.107, c = 6.393 Å), and is 7.0 Å thick, with its lowest 50% of atoms held and Si outermost. In rev-vdW-DF2 it had the lowest surface energy of 38 endings of 9 low-index faces that aren't polar, each in its smallest cell, at chemical potentials midway between those of the film's equilibria with its two neighbouring solids. In rev-vdW-DF2's tests of this slab with Cl, CO and an adatom, a finer k-mesh than the energies' moved an energy of adsorption by up to 0.02 eV (1.2%), and more held layers by 0.05 eV (3.8%), where the percentages are of those energies' mean size. The film is taken to be this form of the crystal, though it may grow in another, or be amorphous.", "method": "Plane-wave PAW DFT in our DFT code. rev-vdW-DF2 made the structures and vibrations, from starts that learned potentials proposed, and r²SCAN+rVV10, optB88-vdW and RPBE are single points on those structures. optB88-vdW is close kin to rev-vdW-DF2, so their agreement shows little. RPBE has no dispersion, so it binds large fragments too weakly, to the slab and to each other. A star marks what is adsorbed. Energies are electronic, with no zero-point energy unless they say so. PET-MAD ran with D3 dispersion. The slab is Rh48Si48, with its lowest 48 atoms held, in a cell of 1.58 nm² by 27.5 Å, with a dipole correction. Its k-mesh is 2×2 shifted for structures and 2×2 shifted for energies, which are extrapolated from a Gaussian smearing of 0.2 eV. Each energy had a search for lower electronic states. rev-vdW-DF2's also tested for a magnet, and the other methods have spin only where it found one. In a bond or a structure the slab's atoms are marked (s) and the layer's (l), and z is from the slab's highest atom under the layer alone. Atoms count as bonded within 1.22 times the sum of their covalent radii plus 0.1 Å, and hollows of different stacking aren't told apart. Wavenumbers are with the slab held still, so by the reduced mass the stretch of a bond to one of its atoms is too low, by up to about half where that atom is much the lighter. The layer is held still too, so the stretch of a heavy atom's bond to one of its light atoms can be several times too low. The layer serves as the surface. Its atoms stay near their places in the lowest arrangement found in which all touch the slab, and none of the slab's moves by over about 1.8 Å. Each energy is taken against that layer alone. Whatever the equation names is added to the whole layer. Whether such a layer would form, or last at a process's temperature, isn't tested here.", "the_layer_alone_in_rev-vdW-DF2": {"copies_by_their_bonds": {"Si to 2 Rh and 1 Si": 8, "Si to 1 Rh and 1 Si": 7, "Si to 1 Si": 3, "Si to 2 Rh": 1, "Si to 1 Rh and 2 Si": 1}, "contacts_of_bonding_length_between_copies": {"Si–Si": 27}}, "known_errors": ["Against 9 binding energies of H, O and small molecules on Ru, Rh and Ir, derived from measurements, the mean absolute error was 0.33 eV (29% of the mean size) in rev-vdW-DF2, 0.49 (43%) in r²SCAN+rVV10, 0.33 (29%) in optB88-vdW and 0.29 (25%) in RPBE. In rev-vdW-DF2, all of them were too strong. RPBE's error is mostly that of NH₃ and two alkanes, which it binds too weakly or not at all. In rev-vdW-DF2, 7 differences between them of over 0.2 eV (0.61 on average) were 25% off, and 100% had the right sign. So rev-vdW-DF2 missed our pass mark (0.2 eV and 25%, with differences under 50% off and 85% right in sign). Trends between faces are barely tested. No measured case had a halogen, a precursor or a large ligand, or was on Mo or a compound.", "That check is of clean faces. Among spectators only two values were checked, water's binding among O on Ru and CO's barrier to burning among O on Rh (with 0.44 of a layer, against the measured 0.5), and the mean absolute error was 0.18 eV (20% of the mean size) in rev-vdW-DF2, 0.33 (37%) in r²SCAN+rVV10, 0.18 (21%) in optB88-vdW and 0.27 (30%) in RPBE. These are too few for a pass.", "A lower arrangement may exist. A fragment that is no step's reactant has seldom had such a start.", "Of 161 random states and tops on covered faces, a search twice as long from another seed found one lower by over 0.1 eV for 29 (18%), by 1.12 eV at most, and only a higher one for 25. It found one for 1 of the 2 that had none.", "In 14 random cases with no spin in the narrower cells, VASP's r²SCAN+rVV10 gave the saddles' heights over their two ends within 0.008 eV of this program's on average (1.0% of their mean size), and 0.04 eV at worst."], "search": "The learned potential PET-MAD relaxed 40 starts, and then 16 changes to the lowest. The starts brought the free molecule down onto the layer, so a lower form may lie behind a barrier. Another learned potential relaxed the lowest again, with more starts. DFT relaxed 5 of the proposed structures.", "reaction": "SiH3CH3(g) → SiH3CH3*", "its_energy_eV": {"covered": {"rev-vdW-DF2": -0.35, "r²SCAN+rVV10": -0.34, "optB88-vdW": -0.42, "RPBE": 0.17, "range": "0.59 eV, 184% of their mean size (0.08 eV without RPBE)", "signs": "differ, but only by RPBE's"}, "clean": {"rev-vdW-DF2": -0.5, "r²SCAN+rVV10": -0.58, "optB88-vdW": -0.47, "RPBE": 0.17}}, "rise_from_the_clean_face_eV": {"rev-vdW-DF2": 0.15, "r²SCAN+rVV10": 0.24, "optB88-vdW": 0.04, "RPBE": 0.0, "range": "0.24 eV, 223% of their mean size (0.20 eV without RPBE)", "signs": "too near zero to tell"}, "in_rev-vdW-DF2": {"bonded": "no bond to the slab", "bonded_on_the_clean_face": "Si to 1 Rh; H to 1 Rh", "bonds_to_the_slab_Å": "none, and the nearest contact is 3.17 Å", "own_bonds_Å": {"C1–H2": 1.1, "C1–H3": 1.1, "C1–H4": 1.1, "C1–Si5": 1.88, "Si5–H6": 1.49, "Si5–H7": 1.5, "Si5–H8": 1.5}, "bader_charge_e": -0.03, "bader_charges_e": {"C1": -0.72, "H2": 0.02, "H3": 0.01, "H4": 0.01, "Si5": 2.66, "H6": -0.66, "H7": -0.67, "H8": -0.68}, "work_function_eV": {"the_layer_alone": 4.66, "with_it": 4.63}, "wavenumbers_cm-1": "15 41 56 67 94 109 200 504 508 679 849 851 906 919 927 1242 1403 1406 2121 2142 2155 2937 3009 3018", "structure_Å": "C1 0.00 0.00 4.64; H2 -0.77 0.36 5.34; H3 -0.32 0.27 3.62; H4 0.94 0.53 4.85; Si5 0.22 -1.86 4.82; H6 0.59 -2.20 6.23; H7 -1.03 -2.59 4.47; H8 1.31 -2.36 3.92"}, "notes": ["SiH3CH3* is bound differently on the clean face (Si to 1 Rh; H to 1 Rh), so the two faces' values are of unlike states."], "run_times": ["a search for a fragment's layers with the learned potential PET-MAD (132 atoms): 6,828 s on 16 vCPUs (AMD EPYC).", "anneals by molecular dynamics, and relaxations with a learned potential, and not DFT (116 atoms): 104 s on one shared H100.", "relaxations with a learned potential, and not DFT, 2 runs (116 to 124 atoms): 1 to 10 s each on one shared H100.", "rev-vdW-DF2 relaxation of a slab in our DFT code, 9 runs (116 to 124 atoms): 104 to 1,000 s each on 16 vCPUs (AMD EPYC, Intel Xeon).", "rev-vdW-DF2 single point on a slab in our DFT code, with a search for lower electronic states, 4 runs (116 to 124 atoms): 54 to 609 s each on 16 vCPUs (AMD EPYC, Intel Xeon).", "a search for a fragment's poses with the learned potential PET-MAD (124 atoms): 242 s on 16 vCPUs (AMD EPYC).", "r²SCAN+rVV10 single point on a slab in our DFT code, with a search for lower electronic states, 2 runs (116 to 124 atoms): 153 to 354 s each on 16 vCPUs (AMD EPYC, Intel Xeon).", "optB88-vdW single point on a slab in our DFT code, with a search for lower electronic states, 2 runs (116 to 124 atoms): 63 to 109 s each on 16 vCPUs (AMD EPYC, Intel Xeon).", "RPBE single point on a slab in our DFT code, with a search for lower electronic states, 2 runs (116 to 124 atoms): 48 to 56 s each on 16 vCPUs (AMD EPYC, Intel Xeon).", "rev-vdW-DF2 force constants of an adsorbate by finite differences in our DFT code, 2 runs (124 atoms): 1,047 to 1,558 s each on 16 vCPUs (Intel Xeon)."]}